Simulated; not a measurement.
{"formula": "Mg7Zn2Al2", "space_group": "C2/m", "property": "electric field gradients and quadrupole couplings", "method": {"name": "r²SCAN", "program": "dft", "known_error": "In our tests on 74 crystals, 83 quadrupole couplings of various elements lay typically 10% from the measured ones, and within 25% four times in five, though small ones can be far off."}, "notes": ["The gradients are for atoms at rest. Vzz is the tensor's principal value of largest size. A coupling is the size of eQVzz/h, for the isotope's tabulated quadrupole moment Q (Stone, IAEA, INDC(NDS)-0833, 2021). A site's number counts its element's sites in the structure's order."], "caution": "Some of these results are doubtful; see the notes after them.", "structure": {"cell": {"a": 7.378, "b": 8.287, "c": 7.412, "beta": 107.46}, "sites": [["Mg", "2a", 0, 0, 0], ["Mg", "4i", 0.1476, 0, 0.4173], ["Mg", "8j", 0.2068, 0.3148, 0.1811], ["Zn", "4i", 0.382, 0, 0.1829], ["Al", "4h", 0, 0.3197, 0.5]], "relaxed_in": "r²SCAN", "starting_structure": "a calculated one from the Alexandria database"}, "values": {"sites": {"Mg1": {"Vzz_1e21_V_per_m2": -1.17, "asymmetry": 0.09, "isotope": "25Mg", "quadrupole_coupling_size_MHz": 5.62, "highest_NQR_line_MHz": 1.68}, "Mg2": {"Vzz_1e21_V_per_m2": -0.6, "asymmetry": 0.48, "isotope": "25Mg", "quadrupole_coupling_size_MHz": 2.9, "highest_NQR_line_MHz": 0.835}, "Mg3": {"Vzz_1e21_V_per_m2": -0.49, "asymmetry": 0.83, "isotope": "25Mg", "quadrupole_coupling_size_MHz": 2.34, "highest_NQR_line_MHz": 0.636}, "Zn": {"Vzz_1e21_V_per_m2": 0.88, "asymmetry": 0.27, "isotope": "67Zn", "quadrupole_coupling_size_MHz": 2.59, "highest_NQR_line_MHz": 0.767}, "Al": {"Vzz_1e21_V_per_m2": 1.04, "asymmetry": 0.62, "Vzz_axis": "at 66° to its shortest bond (to Zn)", "isotope": "27Al", "quadrupole_coupling_size_MHz": 3.69, "highest_NQR_line_MHz": 1.04}}}, "ground_state": {"method": "r²SCAN", "program": "dft", "energy_above_hull_meV_per_atom": 53, "magnetic_order": "none"}, "notes_on_the_results": {"notes": ["By Löwdin's projections, Al's p orbital along the axis of Vzz holds 1.09 electrons, and the two across it 1.12 each on average. These counts move charge from anions to cations, so they compare only between sites with like neighbours, and to about 0.03 electron. In our tests an imbalance of under 0.2 electron followed the gradient poorly.", "At Mg1, Mg2, Mg3 and Zn, a coarser mesh of k-points may change the gradient by up to a quarter, or by 0.04 × 10²¹ V/m² where it is small.", "Where the asymmetry is near 1, Vzz's sign and axis say little."]}, "run_times": {"this_property": ["r²SCAN single point with electric field gradients, 2 runs (11 atoms): 10 s (384 k-points) and 14 s (864 k-points) on 16 vCPUs (AMD EPYC).", "r²SCAN single point (11 atoms, 384 k-points): 12 s on 16 vCPUs (AMD EPYC).", "Together these used 9.6 vCPU-minutes."]}}